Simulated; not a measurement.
{"formula": "YScAgAu", "space_group": "P4mm", "property": "Bader charges", "method": {"name": "r²SCAN, with Bader's analysis of the density", "program": "our DFT code", "known_error": "In our tests on over 100 crystals, our DFT code's and VASP's mean charges of an element differed by 0.01 e in the median, and by about 0.3 e at most, in perchlorates, where our DFT code's match a calculation with all the electrons."}, "notes": ["A Bader charge is not an oxidation state: in a salt it's usually smaller, and in an alloy it also counts how the atoms share the space.", "Our own script averages the atoms' charges, and gives any maximum of the density on a bond between two like atoms of a non-metal or metalloid to those atoms.", "Electrons between the atoms, as in an electride, count as an atom's unless the density has a maximum there.", "The values leave out spin–orbit coupling."], "values": {"mean_charges_e": {"Y": 1.65, "Sc": 1.6, "Ag": -1.45, "Au": -1.8}, "mean_basin_volumes_Å3": {"Y": 16.4, "Sc": 11.6, "Ag": 28.2, "Au": 29.7}}, "structure": {"cell": {"a": 3.491, "c": 7.047}, "sites": [["Y", "1a", 0, 0, 0], ["Sc", "1a", 0, 0, 0.4896], ["Ag", "1b", 0.5, 0.5, 0.7182], ["Au", "1b", 0.5, 0.5, 0.2713]], "relaxed_in": "r²SCAN", "starting_structure": "a calculated one from the Alexandria database"}, "ground_state": {"method": "r²SCAN", "program": "our DFT code", "energy_above_hull_meV_per_atom": 35, "magnetic_order": "none"}, "run_times": {"this_property": ["Our DFT code, r²SCAN single point with Bader charges (4 atoms, 2,400 k-points): 28 s on 4 vCPUs (AMD EPYC)."]}}